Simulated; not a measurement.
{"formula": "Cu2HgSnSe2S2", "space_group": "Fmm2", "property": "Seebeck coefficient against doping and temperature", "of": {"carriers": "electrons"}, "method": {"name": "Boltzmann equation at a constant relaxation time, on r²SCAN's bands with spin–orbit coupling", "program": "The DFT code and BoltzTraP2 26.3.1", "known_error": "In our tests on six undoped semimetals at 300 K, it had the wrong sign in four, and missed the measured coefficients by 9 to 177 μV/K. In later tests with the DFT code on ScAs and WSi₂, whose bands overlap by over 1 eV, it had the right signs, and missed their small coefficients by up to 7 μV/K. In our tests on 18 doped crystals with gaps under 1 eV in r²SCAN, it missed 76 measured coefficients by 24 μV/K in the median, and nine in ten by under 100."}, "notes": ["BoltzTraP2 interpolated the bands from 288 k-points that symmetry leaves distinct, and misses further points near the edges by about 1 meV.", "The undoped values hang on the gap, and the coefficient above all on the assumption that electrons and holes have the same relaxation time.", "Each mass is that of one parabolic band with as many electrons and the same conductivity or Seebeck coefficient. Those are of the electrons alone, and count the undoped crystal's own among them.", "The values without an axis are for grains of all orientations side by side.", "While one sign of carrier conducts, the coefficient depends on how the relaxation time changes with energy, and not on its length. The second set of values has scattering in proportion to the density of states, which in doped crystals missed measurements by more, nearly always falling short, and sometimes had the wrong sign.", "Doping only moves the Fermi level in the static crystal's bands, which is crude at 10²¹ per cm³. Phonon drag and polarons are left out, and whether the crystal can be so doped or so heated isn't calculated.", "The remaining notes are on the crystal's structure and ground state.", "r²SCAN puts Cu's and Ag's filled d levels too high, so such a compound's gap is typically 0.6 to 1.1 eV too narrow, and can close."], "caution": "Some of these results are doubtful; see the notes after them.", "structure": {"cell": {"a": 8.085, "b": 8.092, "c": 11.226}, "sites": [["Cu", "8b", 0.25, 0.25, 0], ["Hg", "4a", 0, 0, 0.2313], ["Sn", "4a", 0, 0, 0.7334], ["Se", "8c", 0, 0.2435, 0.8793], ["S", "8d", 0.2387, 0, 0.5965]], "relaxed_in": "r²SCAN", "starting_structure": "a calculated one from the Open Quantum Materials Database"}, "values": {"net_doping_per_cm3": [1e+18, 1e+19, 1e+20, 1e+21], "seebeck_coefficient_microvolt_per_K": {"300 K": [-113, -76, -46, null], "600 K": [-68, -99, -90, null], "900 K": [-66, -86, -124, null]}, "seebeck_coefficient_with_scattering_by_density_of_states_microvolt_per_K": {"300 K": [-98, -27, 10, null], "600 K": [-72, -51, 11, null], "900 K": [-55, -47, -2, null]}, "seebeck_coefficient_by_axis_microvolt_per_K": {"a": {"300 K": [-97, -79, -51, null], "600 K": [-49, -93, -96, null], "900 K": [-51, -76, -131, null]}, "b": {"300 K": [-124, -77, -46, null], "600 K": [-75, -102, -90, null], "900 K": [-68, -88, -126, null]}, "c": {"300 K": [-117, -74, -42, null], "600 K": [-79, -100, -83, null], "900 K": [-78, -92, -117, null]}}, "conductivity_over_relaxation_time_1e18_per_ohm_m_s": {"300 K": [0.47, 1.8, 9.9, null], "600 K": [1.7, 2.2, 9.7, null], "900 K": [3.7, 3.9, 9.4, null]}, "conductivity_over_relaxation_time_by_axis_1e18_per_ohm_m_s": {"a": {"300 K": [0.42, 1.5, 9.7, null], "600 K": [1.6, 2.0, 9.5, null], "900 K": [3.6, 3.8, 9.3, null]}, "b": {"300 K": [0.44, 1.7, 9.4, null], "600 K": [1.6, 2.1, 9.2, null], "900 K": [3.5, 3.7, 9.0, null]}, "c": {"300 K": [0.57, 2.0, 11, null], "600 K": [1.9, 2.5, 10, null], "900 K": [4.0, 4.3, 9.9, null]}}, "undoped_seebeck_coefficient_microvolt_per_K": {"300 K": -97, "600 K": -63, "900 K": -64}, "undoped_seebeck_coefficient_with_scattering_by_density_of_states_microvolt_per_K": {"300 K": -115, "600 K": -74, "900 K": -56}, "undoped_seebeck_coefficient_by_axis_microvolt_per_K": {"a": {"300 K": -67, "600 K": -41, "900 K": -48}, "b": {"300 K": -115, "600 K": -70, "900 K": -66}, "c": {"300 K": -106, "600 K": -74, "900 K": -76}}, "undoped_conductivity_over_relaxation_time_1e18_per_ohm_m_s": {"300 K": 0.39, "600 K": 1.7, "900 K": 3.6}, "undoped_conductivity_over_relaxation_time_by_axis_1e18_per_ohm_m_s": {"a": {"300 K": 0.35, "600 K": 1.6, "900 K": 3.6}, "b": {"300 K": 0.36, "600 K": 1.5, "900 K": 3.4}, "c": {"300 K": 0.47, "600 K": 1.9, "900 K": 3.9}}, "undoped_carriers_of_each_sign_per_cm3": {"300 K": 1.6e+18, "600 K": 9e+18, "900 K": 2.5e+19}, "fermi_level_above_the_conduction_band_bottom_eV": {"300 K": [0.04, 0.13, 0.38, null], "600 K": [0.09, 0.13, 0.36, null], "900 K": [0.15, 0.16, 0.32, null]}, "conductivity_mass_in_electron_masses": {"300 K": [0.13, 0.16, 0.28, null], "600 K": [0.18, 0.19, 0.29, null], "900 K": [0.24, 0.24, 0.31, null]}, "seebeck_mass_in_electron_masses": {"300 K": [0.11, 0.12, 0.33, null], "600 K": [0.14, 0.15, 0.34, null], "900 K": [0.22, 0.23, 0.36, null]}, "highest_power_factor_over_relaxation_time_1e10_W_per_m_K2_s": {"300 K": 3.1, "600 K": 11, "900 K": 21}, "doping_at_that_power_factor_per_cm3": {"300 K": 2e+20, "600 K": 3e+20, "900 K": 3e+20}, "seebeck_coefficient_at_that_power_factor_microvolt_per_K": {"300 K": -40, "600 K": -73, "900 K": -97}, "with_a_coefficient_of_at_least_100_microvolt_per_K": {"highest_power_factor_over_relaxation_time_1e10_W_per_m_K2_s": {"300 K": 1.0, "600 K": 4.3, "900 K": 21}, "doping_at_that_power_factor_per_cm3": {"300 K": 5e+18, "600 K": 3e+19, "900 K": 3e+20}, "seebeck_coefficient_at_that_power_factor_microvolt_per_K": {"300 K": -101, "600 K": -100, "900 K": -101}}, "gap_of_these_bands_eV": 0.05}, "ground_state": {"method": "r²SCAN", "program": "dft", "energy_above_hull_meV_per_atom": 25, "magnetic_order": "none"}, "notes_on_the_results": {"notes": ["The undoped crystal's own electrons and holes change the coefficient by 10 μV/K or more up to 10¹⁸ per cm³ at 300 K, up to 10¹⁹ at 600 K and up to 10¹⁹ at 900 K, and the second set's often at heavier doping and lower temperature too. Those values hang on the gap, and on giving electrons and holes the same relaxation time. r²SCAN usually makes a gap too narrow. HSE06 gives these bands a gap of 0.54 eV.", "The bands have a gap of 0.05 eV, against a gap of 0.07 eV without spin–orbit coupling. A narrow gap or an overlap can change much with the method, and these results with it.", "Within 0.3 eV of their bottom, the conduction bands have minima at Γ (one valley).", "A null Seebeck coefficient at one doping is where the Fermi level would lie over 0.5 eV beyond the gap, which wasn't calculated.", "The highest power factor is sought among the dopings of 10¹⁷ to 10²¹ per cm³ that give the coefficient the carriers' own sign, and leave the Fermi level within 0.5 eV of the gap. At 300, 600 and 900 K it is still rising at one of those limits. At 300, 600 and 900 K its coefficient is under 100 μV/K in size, so the carriers' own conduction of heat would leave a poor thermoelectric."]}, "run_times": {"this_property": ["r²SCAN+SOC single point with band energies, 4 runs (8 atoms, 288 k-points): from 27 s (bands at 27 k-points) to 48 s (bands at 138 k-points) on 16 vCPUs (AMD EPYC), summing to 2.5 min.", "BoltzTraP2, band interpolation and Boltzmann transport (8 atoms, 10 bands, 288 irreducible k-points): 12 s on 4 vCPUs (Intel Xeon).", "BoltzTraP2, band interpolation and search for valleys (8 atoms, 10 bands, 288 irreducible k-points): 12 s on 4 vCPUs (Intel Xeon).", "Together these used 42 vCPU-minutes."]}}